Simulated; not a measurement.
{"material": "amorphous La₆₂Si₂₃Hf₉Al₆ oxide", "nominal_atomic_percent": {"Al": 2.26, "Hf": 3.38, "La": 23.31, "O": 62.41, "Si": 8.65}, "how_its_cells_were_made": "The learned potential PET-MAD-S 1.6 cooled 6 melts of about 102 atoms (starting temperature 3400 to 4400 K) at 75 to 97 K/ps, with its pressure corrected to DFT's, to 45% of their starting temperature, and then to 300 K in a few ps. VASP, in r²SCAN+rVV10 without spin, then relaxed each glass's atoms and volume at 0 K. Springs kept the hot anions from pairing. So fast a quench leaves more disorder than a real glass has, and the composition may really crystallise or unmix.", "cell": "Number 6 of 6. One cell's values scatter about the glass's.", "atoms_in_the_cell": {"Al": 3, "Hf": 3, "La": 23, "O": 63, "Si": 9}, "structure": {"method": "A learned potential's quench, last relaxed in r²SCAN+rVV10 by our DFT code.", "cubic_cell_side_angstrom": 11.504, "positions_angstrom": {"Al": [[0.97, 0.9, 5.48], [9.93, 7.44, 0.66], [2.89, 5.05, 11.03]], "Hf": [[8.79, 10.12, 1.31], [5.44, 3.76, 1.65], [0.31, 4.93, 2.33]], "La": [[3.64, 6.84, 2.18], [5.94, 9.44, 4.03], [8.68, 0.07, 5.86], [11.46, 9.6, 6.88], [9.02, 3.51, 3.44], [0.87, 7.36, 9.75], [6.44, 5.56, 10.54], [4.94, 1.35, 6.15], [2.27, 0.94, 1.98], [5.91, 5.54, 5.09], [4.18, 1.61, 10.69], [2.57, 3.81, 4.45], [11.2, 3.97, 6.8], [2.38, 7.29, 5.68], [0.36, 3.19, 10.84], [5.92, 9.7, 11.43], [8.17, 2.3, 0.12], [8.49, 8.81, 8.74], [3.58, 9.62, 8.41], [11.15, 10.99, 10.63], [0.32, 8.67, 2.96], [9.12, 6.98, 5.5], [3.51, 4.4, 7.99]], "O": [[2.76, 0.4, 9.13], [8.2, 9.75, 10.87], [1.51, 3.23, 2.5], [4.65, 3.67, 5.79], [5.97, 10.4, 8.83], [8.07, 4.87, 5.07], [4.35, 7.56, 7.38], [4.0, 10.5, 3.37], [4.59, 4.76, 3.2], [4.18, 2.26, 1.49], [0.29, 11.28, 2.53], [1.9, 5.06, 6.43], [11.14, 11.35, 5.02], [5.49, 1.5, 8.43], [9.44, 0.35, 0.77], [7.12, 2.83, 2.19], [10.34, 3.81, 1.37], [9.86, 6.79, 10.55], [6.52, 0.64, 10.69], [10.34, 11.4, 8.28], [1.6, 9.6, 10.51], [1.12, 1.15, 11.49], [2.99, 2.18, 7.2], [0.79, 2.34, 8.53], [1.33, 0.17, 7.03], [9.51, 1.2, 3.7], [7.97, 0.65, 8.38], [8.33, 7.78, 1.26], [1.87, 9.53, 4.74], [10.88, 6.73, 1.91], [9.32, 6.37, 7.98], [2.87, 3.46, 10.26], [2.49, 0.66, 4.58], [8.52, 4.61, 9.99], [6.38, 7.65, 9.28], [1.42, 5.32, 0.45], [2.25, 8.79, 1.45], [6.95, 10.28, 1.99], [9.04, 9.36, 6.47], [6.6, 11.46, 5.25], [4.37, 5.29, 0.44], [1.74, 8.35, 7.74], [3.6, 10.92, 0.36], [10.86, 4.76, 4.13], [9.64, 10.08, 3.3], [2.77, 6.02, 9.58], [10.58, 9.09, 0.73], [11.31, 7.8, 5.23], [4.4, 7.46, 4.35], [9.86, 1.89, 9.92], [0.68, 2.57, 5.4], [9.59, 2.19, 7.13], [6.05, 3.38, 11.18], [5.76, 7.85, 1.65], [3.9, 8.58, 10.81], [11.13, 4.95, 9.17], [7.0, 5.51, 1.58], [1.82, 6.06, 3.46], [7.37, 7.3, 3.68], [5.69, 5.43, 8.14], [3.97, 10.5, 6.06], [10.79, 8.92, 9.04], [6.87, 7.35, 6.64]], "Si": [[9.64, 5.61, 9.39], [3.08, 10.6, 4.69], [10.51, 11.47, 3.47], [6.51, 0.41, 9.07], [7.12, 7.05, 2.08], [5.82, 7.05, 7.85], [2.8, 9.5, 0.09], [1.94, 1.3, 8.07], [9.55, 1.29, 8.47]]}}, "density": {"method": "The volume that VASP's r²SCAN+rVV10 gave after the learned potential's quench.", "known_error": "It was 4% from the measured density (root mean square) in 45 oxide glasses and dense films.", "g_per_cm3": 5.53}, "thermal_conductivity": {"method": "Calculated by the harmonic theory of Allen and Feldman, in r²SCAN+rVV10 without spin, by our plane-wave PAW DFT code. That relaxed the cell's atoms again at its volume, to 0.003 eV/Å, and found its force constants by perturbation theory, at 500 eV and Γ. They were interpolated to 4×4×4 wavevectors, with the long-ranged forces of the Born charges. A mode's diffusivity sums its couplings to the others by the heat flux, and we gave that sum's delta function a Gaussian's standard deviation of 0.96 meV, which is four spacings of the lower half of the modes. The modes have Bose–Einstein statistics, and the structure is frozen at every temperature. Anharmonicity, the long free paths of sound waves, any electrons' heat and a film's interfaces are left out.", "known_error": "It usually reads low, and it failed its check on films. For about 55 bulk oxide glasses at room temperature, it gave a median 0.8 of the measured value, and 0.65 to 1.1 for eight in ten. About a quarter of those were measured as diffusivities, which we multiplied by our own heat capacities. For 19 oxide and nitride films the median was 0.8 too, but that range was 0.5 to 1.6, and it predicted the changes between one laboratory's films no better than assuming none. In–Zn and In–Ga–Zn oxides read 0.45 to 0.75, and no oxide of Hf or Zr could be checked. Other temperatures are nearly unchecked, and the cold values can be much lower still, as Si₃N₄'s was at 100 K.", "at_300_k_w_per_m_k": 0.684, "along_x_y_and_z_at_300_k_w_per_m_k": [0.75, 0.63, 0.671], "by_temperature_w_per_m_k": {"100 K": 0.391, "150 K": 0.511, "200 K": 0.592, "250 K": 0.646, "300 K": 0.684, "400 K": 0.73, "500 K": 0.755, "600 K": 0.771}}, "dielectric_response": {"method": "Perturbation theory in r²SCAN+rVV10 by our DFT code, on a shifted 2×2×2 mesh, with the ions' part from the harmonic modes at Γ. One soft mode can dominate that part in a cell.", "known_error": "These weren't themselves checked against measurements. In 356 oxide cells both constants were a median 2% above those of a method in VASP, whose static constant erred by about 25% against measured oxides. That one was 1.6 to 1.8 times too high for five of nine films with much La or Zr, and only 0.4 to 0.6 of the four highest measured constants, those of Nb₂O₅, SrTa₂O₆, LaLuO₃ and a bismuth borate.", "electronic_dielectric_constant": 3.67, "static_dielectric_constant": 20.3, "mean_born_charges_e": {"Al": 2.67, "Hf": 4.6, "La": 4.08, "O": -2.28, "Si": 3.15}}, "run_times": ["r²SCAN+rVV10 relaxation, perturbation theory with a field and Allen–Feldman sums in our DFT code (101 atoms): 654 s on 16 vCPUs (AMD EPYC)."]}